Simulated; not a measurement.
{"formula": "La2Hf2O7", "space_group": "Cmc2_1", "property": "Raman spectrum", "method": {"name": "harmonic modes at Γ, from force constants, Born charges and Raman tensors by perturbation theory in r²SCAN, with Placzek's formula for a powder's areas at 532 nm and 300 K, off resonance", "program": "The DFT code, with our own scripts for the modes, their symmetries and their areas", "known_error": "In our tests on 40 insulators, half of 110 measured Raman lines were met within 1.4%, and nine in ten within 7%; the line of largest area was the one that is measured strongest in 8 of 10 crystals (whose spectra we took from memory), and no efficiency was set against a measured one."}, "notes": ["Strongest means of largest area. Widths aren't calculated, and a narrow line may stand taller.", "Only a few kinds of bond are examined in naming a mode's motion, so it may also stretch others.", "Wavevectors q are in the reciprocal axes of the conventional cell.", "The values leave out spin–orbit coupling.", "The remaining notes are on the crystal's structure and ground state.", "The gap in r²SCAN is typically 20 to 30% too narrow, by our tests."], "caution": "Some of these results are doubtful; see the notes after them.", "structure": {"cell": {"a": 4.076, "b": 27.328, "c": 5.754}, "sites": [["La", "4a", 0, 0.0572, 0], ["La", "4a", 0, 0.215, 0.4316], ["Hf", "4a", 0, 0.3418, 0.4513], ["Hf", "4a", 0, 0.446, 0.9676], ["O", "4a", 0, 0.0426, 0.4453], ["O", "4a", 0, 0.1495, 0.9508], ["O", "4a", 0, 0.2842, 0.6791], ["O", "4a", 0, 0.2911, 0.1886], ["O", "4a", 0, 0.39, 0.7403], ["O", "4a", 0, 0.4104, 0.2729], ["O", "4a", 0, 0.4866, 0.6432]], "relaxed_in": "r²SCAN", "starting_structure": "a guess, made by putting other elements into another crystal's structure, and relaxing or resizing it with learned potentials"}, "values": {"lines_allowed_by_symmetry": 63, "strongest_line_cm-1": 356, "strongest_line_percent_of_area": 14, "strongest_line_efficiency_1e-9_per_cm_per_sr": 69, "total_efficiency_1e-9_per_cm_per_sr": 490, "lines": [{"frequency_cm-1": 35, "symmetry": "A1", "area_percent_of_strongest": null, "kinetic_energy_and_motion": "La 76%, O 15%"}, {"frequency_cm-1": 54, "symmetry": "B2", "area_percent_of_strongest": 9, "kinetic_energy_and_motion": "La 44%, Hf 42%"}, {"frequency_cm-1": 64, "symmetry": "B1", "area_percent_of_strongest": "<1", "kinetic_energy_and_motion": "La 68%, Hf 25%"}, {"frequency_cm-1": 72, "symmetry": "A2", "area_percent_of_strongest": 33, "kinetic_energy_and_motion": "Hf 58%, La 36%"}, {"frequency_cm-1": 85, "symmetry": "B2", "area_percent_of_strongest": 19, "kinetic_energy_and_motion": "Hf 53%, La 38%"}, {"frequency_cm-1": 85, "symmetry": "A1", "area_percent_of_strongest": 7, "kinetic_energy_and_motion": "La 66%, Hf 22%"}, {"frequency_cm-1": 98, "symmetry": "A2", "area_percent_of_strongest": 5, "kinetic_energy_and_motion": "La 74%, Hf 21%"}, {"frequency_cm-1": 99, "symmetry": "B2", "area_percent_of_strongest": 11, "kinetic_energy_and_motion": "Hf 46%, La 30%, O 24%"}, {"frequency_cm-1": 101, "symmetry": "A1", "area_percent_of_strongest": 28, "kinetic_energy_and_motion": "La 42%, Hf 42%, O 16%"}, {"frequency_cm-1": 104, "symmetry": "B1", "area_percent_of_strongest": 18, "kinetic_energy_and_motion": "Hf 59%, La 31%"}, {"frequency_cm-1": 104, "symmetry": "A2", "area_percent_of_strongest": 15, "kinetic_energy_and_motion": "La 62%, Hf 22%, O 16%"}, {"frequency_cm-1": 108, "symmetry": "A1", "area_percent_of_strongest": 36, "kinetic_energy_and_motion": "Hf 42%, La 40%, O 17%"}, {"frequency_cm-1": 119, "symmetry": "A2", "area_percent_of_strongest": 6, "kinetic_energy_and_motion": "Hf 79%, La 17%"}, {"frequency_cm-1": 123, "symmetry": "B2", "area_percent_of_strongest": 1, "kinetic_energy_and_motion": "La 54%, O 40%"}, {"frequency_cm-1": 124, "symmetry": "B1", "area_percent_of_strongest": 3, "kinetic_energy_and_motion": "La 51%, Hf 35%"}, {"frequency_cm-1": 130, "symmetry": "B2", "area_percent_of_strongest": 2, "kinetic_energy_and_motion": "La 88%"}, {"frequency_cm-1": 141, "symmetry": "A1", "area_percent_of_strongest": 5, "kinetic_energy_and_motion": "Hf 53%, La 30%, O 17%"}, {"frequency_cm-1": 155, "symmetry": "A1", "area_percent_of_strongest": 21, "kinetic_energy_and_motion": "La 41%, O 40%, Hf 19%"}, {"frequency_cm-1": 167, "symmetry": "B2", "area_percent_of_strongest": 4, "kinetic_energy_and_motion": "O 41%, La 38%, Hf 21%"}, {"frequency_cm-1": 179, "symmetry": "A1", "area_percent_of_strongest": "<1", "kinetic_energy_and_motion": "Hf 47%, O 33%, La 21%"}, {"frequency_cm-1": 185, "symmetry": "B2", "area_percent_of_strongest": 5, "kinetic_energy_and_motion": "Hf 61%, La 22%, O 17%"}, {"frequency_cm-1": 201, "symmetry": "A2", "area_percent_of_strongest": 7, "kinetic_energy_and_motion": "O 78%"}, {"frequency_cm-1": 201, "symmetry": "A1", "area_percent_of_strongest": 4, "kinetic_energy_and_motion": "O 73%"}, {"frequency_cm-1": 206, "symmetry": "B1", "area_percent_of_strongest": 18, "kinetic_energy_and_motion": "O 77%, Hf 17%"}, {"frequency_cm-1": 218, "symmetry": "A1", "area_percent_of_strongest": 3, "kinetic_energy_and_motion": "O 65%, Hf 25%"}, {"frequency_cm-1": 218, "symmetry": "B2", "area_percent_of_strongest": 2, "kinetic_energy_and_motion": "O 70%, La 19%"}, {"frequency_cm-1": 236, "symmetry": "B2", "area_percent_of_strongest": 33, "kinetic_energy_and_motion": "O 88%"}, {"frequency_cm-1": 239, "symmetry": "A1", "area_percent_of_strongest": 5, "kinetic_energy_and_motion": "O 79%"}, {"frequency_cm-1": 244, "symmetry": "B2", "area_percent_of_strongest": 2, "kinetic_energy_and_motion": "O 74%, Hf 23%"}, {"frequency_cm-1": 255, "symmetry": "A1", "area_percent_of_strongest": 20, "kinetic_energy_and_motion": "O 86%"}, {"frequency_cm-1": 261, "symmetry": "B1", "area_percent_of_strongest": 12, "kinetic_energy_and_motion": "O 90%"}, {"frequency_cm-1": 267, "symmetry": "A2", "area_percent_of_strongest": 9, "kinetic_energy_and_motion": "O 96%"}, {"frequency_cm-1": 273, "symmetry": "B2", "area_percent_of_strongest": 3, "kinetic_energy_and_motion": "O 76%, Hf 21%"}, {"frequency_cm-1": 277, "symmetry": "B1", "area_percent_of_strongest": 15, "kinetic_energy_and_motion": "O 93%"}, {"frequency_cm-1": 279, "symmetry": "A2", "area_percent_of_strongest": 4, "kinetic_energy_and_motion": "O 99%"}, {"frequency_cm-1": 279, "symmetry": "A1", "area_percent_of_strongest": 15, "kinetic_energy_and_motion": "O 76%, Hf 20%"}, {"frequency_cm-1": 280, "symmetry": "B2", "area_percent_of_strongest": 7, "kinetic_energy_and_motion": "O 76%, Hf 17%"}, {"frequency_cm-1": 310, "symmetry": "B1", "area_percent_of_strongest": 19, "kinetic_energy_and_motion": "O 98%"}, {"frequency_cm-1": 327, "symmetry": "A1", "area_percent_of_strongest": 44, "kinetic_energy_and_motion": "O 94%"}, {"frequency_cm-1": 333, "symmetry": "B2", "area_percent_of_strongest": 5, "kinetic_energy_and_motion": "O 81%"}, {"frequency_cm-1": 334, "symmetry": "A1", "area_percent_of_strongest": 17, "kinetic_energy_and_motion": "O 86%"}, {"frequency_cm-1": 338, "symmetry": "A2", "area_percent_of_strongest": "<1", "kinetic_energy_and_motion": "O 99%"}, {"frequency_cm-1": 346, "symmetry": "A2", "area_percent_of_strongest": 28, "kinetic_energy_and_motion": "O 99%"}, {"frequency_cm-1": 355, "symmetry": "B2", "area_percent_of_strongest": 2, "kinetic_energy_and_motion": "O 90%"}, {"frequency_cm-1": 356, "symmetry": "B1", "area_percent_of_strongest": 100, "kinetic_energy_and_motion": "O 100%"}, {"frequency_cm-1": 409, "symmetry": "A1", "area_percent_of_strongest": 9, "kinetic_energy_and_motion": "O 96%"}, {"frequency_cm-1": 437, "symmetry": "A1", "area_percent_of_strongest": 6, "kinetic_energy_and_motion": "O 93%"}, {"frequency_cm-1": 457, "symmetry": "A1", "area_percent_of_strongest": 2, "kinetic_energy_and_motion": "O 98%; stretches Hf–O"}, {"frequency_cm-1": 460, "symmetry": "B2", "area_percent_of_strongest": 2, "kinetic_energy_and_motion": "O 95%; stretches Hf–O"}, {"frequency_cm-1": 463, "symmetry": "B2", "area_percent_of_strongest": "<1", "kinetic_energy_and_motion": "O 98%"}, {"frequency_cm-1": 509, "symmetry": "B2", "area_percent_of_strongest": 13, "kinetic_energy_and_motion": "O 97%; stretches Hf–O"}, {"frequency_cm-1": 562, "symmetry": "A1", "area_percent_of_strongest": 6, "kinetic_energy_and_motion": "O 100%; stretches Hf–O"}, {"frequency_cm-1": 564, "symmetry": "B2", "area_percent_of_strongest": 1, "kinetic_energy_and_motion": "O 98%; stretches Hf–O"}, {"frequency_cm-1": 568, "symmetry": "A2", "area_percent_of_strongest": "<1", "kinetic_energy_and_motion": "O 98%; stretches Hf–O"}, {"frequency_cm-1": 571, "symmetry": "B1", "area_percent_of_strongest": 2, "kinetic_energy_and_motion": "O 98%; stretches Hf–O"}, {"frequency_cm-1": 577, "symmetry": "A2", "area_percent_of_strongest": 23, "kinetic_energy_and_motion": "O 98%; stretches Hf–O"}, {"frequency_cm-1": 597, "symmetry": "B1", "area_percent_of_strongest": 3, "kinetic_energy_and_motion": "O 98%; stretches Hf–O"}, {"frequency_cm-1": 602, "symmetry": "B2", "area_percent_of_strongest": "<1", "kinetic_energy_and_motion": "O 98%; stretches Hf–O"}, {"frequency_cm-1": 605, "symmetry": "A1", "area_percent_of_strongest": 6, "kinetic_energy_and_motion": "O 98%; stretches Hf–O"}, {"frequency_cm-1": 639, "symmetry": "A1", "area_percent_of_strongest": 19, "kinetic_energy_and_motion": "O 95%; stretches Hf–O"}, {"frequency_cm-1": 672, "symmetry": "B2", "area_percent_of_strongest": "<1", "kinetic_energy_and_motion": "O 95%; stretches Hf–O"}, {"frequency_cm-1": 774, "symmetry": "A1", "area_percent_of_strongest": 10, "kinetic_energy_and_motion": "O 98%; stretches Hf–O"}, {"frequency_cm-1": 775, "symmetry": "B2", "area_percent_of_strongest": "<1", "kinetic_energy_and_motion": "O 100%; stretches Hf–O"}], "optical_modes_by_where_symmetry_allows_them": {"Raman": "11A2", "Raman and infrared": "21A1 + 10B1 + 21B2"}, "mean_electronic_permittivity": 4.3}, "ground_state": {"method": "r²SCAN", "program": "dft", "energy_above_hull_meV_per_atom": 64, "magnetic_order": "none"}, "notes_on_the_results": {"notes": ["Its lines under 50 cm⁻¹ aren't counted among the strongest, in the shares or in the efficiencies. They lie close to the laser's own line, and their areas go nearly as the inverse square of an unsure frequency. As calculated, and in percent of the strongest line above 50 cm⁻¹, the area is 4 at 35 cm⁻¹.", "In the vibration at 356 cm⁻¹, with the largest move of an atom taken as 0.1 Å, the first-order changes of length include −0.08 to +0.08 Å for La–O (2.37 to 2.75 Å long, and changing most at 2.50).", "For the three strongest lines above 50 cm⁻¹, the sites with at least 15% of the kinetic energy are: O3 (53%) and O4 (46%) in the B1 line at 356 cm⁻¹; O1 (32%), O6 (22%), O2 (18%) and O7 (17%) in the A1 line at 327 cm⁻¹; La2 (35%) and Hf1 (28%) in the A1 line at 108 cm⁻¹. An element's sites are numbered in the structure's order.", "Polar modes are given at their transverse frequencies, with only the Raman area that is scattered within about 15 cm⁻¹ of those. Their longitudinal and oblique waves scatter at other frequencies, up to 786 cm⁻¹, and are left out of the lines, the total and the shares.", "Its harmonic spectrum, by frozen waves, has a mode of 99i cm⁻¹ at q = (1/2, 1/2, 0), so the crystal may distort at 0 K, and all of this is for the undistorted structure.", "The remaining notes are on the crystal's structure and ground state.", "The crystal lies 64 meV per atom above another structure of this formula, one from the Materials Project in space group Fd-3m."]}, "run_times": {"this_property": ["r²SCAN DFPT Γ-point phonons, permittivity and Born charges with their ground state (22 atoms, 40 k-points, further k-points of its own for the field's response): 1.8 min on 16 vCPUs (AMD EPYC).", "r²SCAN DFPT Raman tensors and χ⁽²⁾ with their ground state (22 atoms, 15 k-points, 40-point k-mesh for the density and further k-points of its own for the field's response): 4.1 min on 16 vCPUs (AMD EPYC).", "Together these used 94 vCPU-minutes."]}}